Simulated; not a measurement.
{"formula": "LiCa2RuO6", "space_group": "P2_1/c", "property": "plasma frequency and Fermi velocity", "method": {"name": "r²SCAN", "program": "The DFT code and BoltzTraP2 26.3.1", "known_error": "In our tests on 28 metals, its plasma frequencies missed the measured ones by 13% in the median and were mostly too high, most of all in the magnets Fe and FeSn, at 1.7 and 2.6 times the measured."}, "notes": ["BoltzTraP2 interpolated the bands from 683 irreducible k-points. The sums over the Fermi surface are at 300 K, without spin–orbit coupling. The plasma frequency is Drude's, unscreened. All electrons are taken to have one mean free path λ, which isn't calculated. Correlations that make electrons heavier are left out.", "These are the figures of the magnetic order that is given, and can change much with that order.", "The remaining notes are on the crystal's structure and ground state.", "Without a U, r²SCAN can turn an insulating oxide or halide with moments into a metal.", "r²SCAN can give a metal moments that are too large, or that the real one lacks, and can choose the wrong order."], "caution": "The crystal's structure or ground state is in some doubt; see the notes after the results.", "values": {"plasma_frequency_eV": 1.25, "rms_fermi_velocity_1e5_m_per_s": 1.33, "resistivity_times_mean_free_path_1e-16_ohm_m2": 45.4, "lowest_plasma_frequency_eV": 1.12, "highest_plasma_frequency_eV": 1.36, "resistivity_times_mean_free_path_along_best_axis_1e-16_ohm_m2": 41.0, "resistivity_times_mean_free_path_along_worst_axis_1e-16_ohm_m2": 52.2, "spin_polarisation_of_current_percent": 100}, "structure": {"cell": {"a": 5.326, "b": 5.583, "c": 9.183, "beta": 124.89}, "sites": [["Li", "2a", 0, 0, 0], ["Ca", "4e", 0.2312, 0.0666, 0.7467], ["Ru", "2d", 0.5, 0, 0.5], ["O", "4e", 0.1662, 0.186, 0.4557], ["O", "4e", 0.2715, 0.7185, 0.4514], ["O", "4e", 0.3494, 0.0247, 0.2594]], "relaxed_in": "r²SCAN", "starting_structure": "a calculated one from the Alexandria database"}, "ground_state": {"method": "r²SCAN", "program": "dft", "energy_above_hull_meV_per_atom": 43, "magnetic_order": "ferromagnetic"}, "notes_on_the_results": {"notes": ["The plasma frequency is 1.36 eV at 23° from [101], 1.25 along b and 1.12 at 12° from [10−1], with a root mean square of 1.25.", "The resistivity times λ is 41.0 × 10⁻¹⁶ Ω m² at 25° from [101], 44.3 along b and 52.2 at 10° from [10−1], with a harmonic mean of 45.4.", "The mean plasma frequency is 1.25 eV for the majority spin and 0.00 eV for the minority spin, which add in squares. In these sums the two spins have 0.38 and 0.00 states per eV and atom. With one relaxation time, the current's spin polarisation is 100%, in favour of the majority spin.", "The remaining notes are on the crystal's structure and ground state.", "The ground state leaves out spin–orbit coupling, which is strong on Ru, and can change or remove the moments, and with them the order and any gap."]}, "run_times": {"this_property": ["r²SCAN single point with band energies, 6 runs (20 atoms, 480 k-points, spin-polarised): from 29 s (bands at 342 k-points) to 2.6 min (bands at 320 k-points) on 16 vCPUs, summing to 9.1 min.", "BoltzTraP2, band interpolation and Boltzmann transport, 3 runs (20 atoms, 9 bands): from 3 s (100 irreducible k-points) to 7 s (683 irreducible k-points) on 4 vCPUs (AMD EPYC), summing to 13 s.", "Together these used 2.4 vCPU-hours."]}}